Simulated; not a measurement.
{"material": "amorphous Si₇₈La₂₂ oxynitride with 16% N", "nominal_atomic_percent": {"La": 8.0, "N": 10.18, "O": 53.45, "Si": 28.36}, "how_its_cells_were_made": "The learned potential PET-MAD-S 1.6 cooled 6 melts of about 99 atoms (starting temperature 3700 to 4300 K) at 81 to 94 K/ps, with its pressure corrected to DFT's, to 45% of their starting temperature, and then to 300 K in a few ps. VASP, in r²SCAN+rVV10 without spin, then relaxed each glass's atoms and volume at 0 K. Springs kept the hot anions from pairing. So fast a quench leaves more disorder than a real glass has, and the composition may really crystallise or unmix.", "cell": "Number 2 of 6. One cell's values scatter about the glass's.", "atoms_in_the_cell": {"La": 8, "N": 10, "O": 53, "Si": 28}, "structure": {"method": "A learned potential's quench, last relaxed in r²SCAN+rVV10 by our DFT code.", "cubic_cell_side_angstrom": 11.015, "positions_angstrom": {"La": [[8.77, 10.79, 2.89], [7.42, 3.84, 4.88], [1.16, 9.99, 7.9], [1.03, 5.29, 6.33], [10.95, 2.73, 3.87], [10.51, 6.99, 9.6], [3.67, 2.67, 3.11], [2.87, 4.61, 10.01]], "N": [[9.83, 0.35, 9.54], [4.67, 3.15, 5.64], [8.36, 10.66, 7.25], [6.68, 5.81, 9.89], [10.95, 2.67, 10.54], [7.7, 4.59, 7.29], [4.96, 9.7, 2.84], [3.79, 0.82, 1.52], [6.69, 10.09, 5.12], [3.02, 8.96, 8.91]], "O": [[8.82, 8.86, 4.05], [5.92, 0.99, 6.95], [7.13, 3.19, 9.49], [8.6, 5.4, 3.58], [1.7, 6.48, 8.77], [1.9, 9.8, 5.24], [4.21, 0.0, 9.92], [7.93, 1.49, 5.23], [9.52, 10.03, 0.92], [4.51, 6.49, 0.42], [1.21, 2.89, 5.95], [8.67, 2.39, 2.78], [9.77, 3.96, 5.76], [0.82, 1.39, 8.18], [4.26, 6.6, 8.86], [10.36, 8.54, 7.41], [8.54, 6.47, 1.05], [8.41, 9.06, 9.06], [3.18, 1.32, 7.09], [3.46, 9.23, 0.63], [7.28, 1.66, 0.74], [7.89, 8.05, 6.46], [2.54, 2.09, 10.55], [5.15, 4.36, 8.04], [6.52, 7.55, 4.23], [2.18, 9.96, 2.74], [2.06, 1.27, 4.12], [2.13, 3.63, 8.18], [0.67, 5.27, 10.82], [3.25, 5.46, 6.53], [4.72, 6.01, 3.12], [10.3, 5.35, 7.9], [0.82, 0.29, 0.35], [4.5, 0.62, 4.86], [6.1, 2.81, 2.95], [0.27, 9.16, 10.03], [5.46, 8.53, 10.09], [2.4, 6.63, 2.08], [5.54, 5.65, 5.57], [2.27, 7.86, 6.79], [5.06, 2.28, 10.49], [10.76, 6.73, 2.49], [9.17, 4.78, 10.32], [9.6, 2.77, 8.13], [1.42, 7.3, 4.44], [4.0, 7.89, 4.9], [10.09, 4.38, 1.67], [3.54, 4.36, 1.39], [1.26, 2.55, 1.87], [7.25, 4.21, 1.12], [1.2, 4.85, 3.8], [7.04, 0.5, 9.54], [10.89, 0.07, 3.79]], "Si": [[8.33, 10.75, 8.97], [9.43, 5.8, 2.32], [7.81, 5.32, 0.1], [1.19, 6.32, 3.12], [7.27, 0.39, 6.17], [9.31, 4.19, 7.31], [4.59, 4.6, 6.48], [5.32, 10.4, 4.22], [1.47, 10.82, 3.91], [10.49, 1.87, 9.09], [4.04, 9.42, 10.14], [1.16, 1.87, 0.45], [6.63, 1.89, 10.28], [4.58, 1.59, 6.22], [2.45, 8.25, 5.23], [10.59, 10.39, 10.82], [3.62, 10.2, 1.94], [3.82, 5.89, 1.78], [8.8, 8.98, 7.42], [3.9, 1.22, 10.94], [1.89, 2.34, 7.28], [5.15, 6.79, 4.47], [2.92, 7.42, 8.29], [5.35, 6.92, 10.08], [6.7, 4.5, 8.59], [7.55, 8.56, 4.94], [7.34, 2.78, 1.94], [10.52, 4.21, 0.11]]}}, "density": {"method": "The volume that VASP's r²SCAN+rVV10 gave after the learned potential's quench.", "known_error": "It was 4% from the measured density (root mean square) in 45 oxide glasses and dense films.", "g_per_cm3": 3.58}, "thermal_conductivity": {"method": "Calculated by the harmonic theory of Allen and Feldman, in r²SCAN+rVV10 without spin, by our plane-wave PAW DFT code. That relaxed the cell's atoms again at its volume, to 0.003 eV/Å, and found its force constants by perturbation theory, at 500 eV and Γ. They were interpolated to 4×4×4 wavevectors, with the long-ranged forces of the Born charges. A mode's diffusivity sums its couplings to the others by the heat flux, and we gave that sum's delta function a Gaussian's standard deviation of 1.4 meV, which is four spacings of the lower half of the modes. The modes have Bose–Einstein statistics, and the structure is frozen at every temperature. Anharmonicity, the long free paths of sound waves, any electrons' heat and a film's interfaces are left out.", "known_error": "It usually reads low, and it failed its check on films. For about 55 bulk oxide glasses at room temperature, it gave a median 0.8 of the measured value, and 0.65 to 1.1 for eight in ten. About a quarter of those were measured as diffusivities, which we multiplied by our own heat capacities. For 19 oxide and nitride films the median was 0.8 too, but that range was 0.5 to 1.6, and it predicted the changes between one laboratory's films no better than assuming none. In–Zn and In–Ga–Zn oxides read 0.45 to 0.75, and no oxide of Hf or Zr could be checked. Other temperatures are nearly unchecked, and the cold values can be much lower still, as Si₃N₄'s was at 100 K.", "at_300_k_w_per_m_k": 0.734, "along_x_y_and_z_at_300_k_w_per_m_k": [0.739, 0.704, 0.758], "by_temperature_w_per_m_k": {"100 K": 0.352, "150 K": 0.496, "200 K": 0.599, "250 K": 0.676, "300 K": 0.734, "400 K": 0.814, "500 K": 0.865, "600 K": 0.897}}, "dielectric_response": {"method": "Perturbation theory in r²SCAN+rVV10 by our DFT code, on a shifted 2×2×2 mesh, with the ions' part from the harmonic modes at Γ. One soft mode can dominate that part in a cell.", "known_error": "These weren't themselves checked against measurements. In 356 oxide cells both constants were a median 2% above those of a method in VASP, whose static constant erred by about 25% against measured oxides. That one was 1.6 to 1.8 times too high for five of nine films with much La or Zr, and only 0.4 to 0.6 of the four highest measured constants, those of Nb₂O₅, SrTa₂O₆, LaLuO₃ and a bismuth borate.", "electronic_dielectric_constant": 2.98, "static_dielectric_constant": 8.71, "mean_born_charges_e": {"La": 3.94, "N": -2.15, "O": -1.89, "Si": 3.23}}, "run_times": ["r²SCAN+rVV10 relaxation, perturbation theory with a field and Allen–Feldman sums in our DFT code (99 atoms): 529 s on 16 vCPUs (AMD EPYC)."]}